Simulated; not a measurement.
{"formula": "K3DyAs2S8", "space_group": "C2/c", "property": "surface energy and band edges", "of": {"face": "(1 1 -1)", "termination": "half a plane of K, with half a plane of K at 0.10 Å, half a plane of K at 0.21 Å and S at 1.10 Å beneath it as cut"}, "method": {"name": "r²SCAN+rVV10 on a slab", "program": "our DFT code", "known_error": "In our r²SCAN tests on ten faces, ionisation energies were 0.8 eV too low on average and up to 1.7 (MgO and ZnO), and seven faces' affinities 0.4 eV off on average and up to 1.2; the surface energy is untested."}, "notes": ["The cut isn't flat, but goes round some atoms.", "The cut breaks 15.7 K–S (3.12 to 3.72 Å) bonds per nm², for the two new faces together.", "The band edges leave out the 4f levels of Dy, which may really lie in the gap and set the ionisation energy or the affinity.", "The slab is bare and stoichiometric. A learned potential (PET-OMat) chose its cut and starting positions, from which r²SCAN+rVV10 relaxed it, with its middle held. A reconstruction may have been missed.", "The remaining notes are on the crystal's structure and ground state.", "Dy is calculated as trivalent, with its 4f electrons held in the core, so their moment and levels are left out. Its PAW file is pslibrary's, regenerated with an added f projector that was set by agreement with VASP.", "The gap in r²SCAN+rVV10 is usually too narrow, but the 4f levels that are left out, above all Pr's and Tb's, can really lie inside a wide gap, and make the real one narrower still."], "values": {"surface_energy_J_per_m2": 0.28, "ionisation_energy_eV": 4.39, "electron_affinity_eV": 2.38, "gap_at_face_eV": 2.01, "tensile_surface_stress_averaged_over_directions_N_per_m": 0.1, "outer_atoms_move_out_from_slab_middle_A": {"K": -0.27}}, "structure": {"cell": {"a": 10.313, "b": 18.511, "c": 8.742, "beta": 116.7}, "sites": [["K", "4a", 0, 0, 0], ["K", "4e", 0, 0.236, 0.25], ["K", "4e", 0, 0.4938, 0.25], ["Dy", "4e", 0, 0.7436, 0.25], ["As", "8f", 0.2193, 0.3778, 0.1012], ["S", "8f", 0.0129, 0.3559, 0.5219], ["S", "8f", 0.1793, 0.176, 0.6512], ["S", "8f", 0.2004, 0.1732, 0.064], ["S", "8f", 0.2464, 0.0085, 0.8741]], "relaxed_in": "r²SCAN+rVV10", "starting_structure": "a calculated one from the Materials Project", "slab": {"atoms": 168, "thickness_A": 22.0, "surface_cell": {"a": 10.09, "b": 20.47, "gamma": 80.0}}}, "ground_state": {"method": "r²SCAN+rVV10", "program": "our DFT code", "energy_above_hull_meV_per_atom": 0, "magnetic_order_without_4f_moments": "none"}, "notes_on_the_results": {"notes": ["A calculation of the band edges in HSE06 failed.", "Another cut of this face gives 0.28 J/m²."]}, "run_times": {"this_property": ["The learned potential PET-OMat, first guess at the structure, which DFT may not use (28 atoms): 15 s on 4 vCPUs (AMD EPYC).", "The learned potential PET-OMat, screening and relaxations of candidate slabs, 5 runs: from 2.0 min (at most 128 atoms, 1 face) to 14 min (at most 128 atoms, 14 faces) on 16 vCPUs, summing to 28 min.", "Our DFT code, r²SCAN+rVV10 relaxation in a fixed cell, 10 runs (cell with vacuum): from 34 s (56 atoms, 4 k-points, 6 steps) to 4.6 min (168 atoms, 2 k-points, 7 steps) on 16 vCPUs (AMD EPYC), summing to 19 min.", "Our DFT code, r²SCAN+rVV10 single point, 19 runs: from 9 s (28 atoms, 18 k-points) to 2.6 min (168 atoms, 4 k-points, cell with vacuum) on 16 vCPUs (AMD EPYC), summing to 13 min.", "Our DFT code, r²SCAN+rVV10 single point with band energies, 6 runs: from 11 s (28 atoms, 20 k-points, bands at 1 k-point) to 4.6 min (168 atoms, 4 k-points, bands at 10 k-points, cell with vacuum) on 16 vCPUs (AMD EPYC), summing to 14 min.", "Our DFT code, r²SCAN+rVV10 single point with band energies (28 atoms, 12 k-points, bands at 1 k-point): 20 s on 4 vCPUs (AMD EPYC).", "Our DFT code, HSE06 single point, 3 runs: from 2.3 min (28 atoms, 12 k-points) to 3.3 h (112 atoms, 2 k-points, cell with vacuum) on 32 vCPUs, summing to 3.8 h.", "Our DFT code, HSE06 single point, 2 runs (56 atoms, 4 k-points, cell with vacuum): 1.7 to 1.8 h each on 16 vCPUs (AMD EPYC).", "Our DFT code, HSE06 single point, out of memory (112 atoms, 2 k-points, cell with vacuum): 14 s on 16 vCPUs (AMD EPYC).", "Together these used 198 vCPU-hours.", "These runs were for 5 cuts of its faces together."]}}